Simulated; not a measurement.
{"formula": "Li2HgPdF8", "space_group": "Cmmm", "property": "refractive index and optical absorption", "method": {"name": "r²SCAN by independent particles, moved to HSE06's gap, without excitons, local fields, phonons or spin–orbit coupling", "program": "our DFT code", "known_error": "In our tests on 54 crystals with direct gaps over 1.2 eV, it missed the refractive index measured below the gap by 3% on average, while Abbe numbers were about a quarter too high, and absorption near the edge was often only half the measured."}, "notes": ["If p, d or f levels of Hg form a band edge, spin–orbit coupling mixes them, which can brighten a weak or forbidden transition, though not one that parity forbids.", "If this gap lies between the filled and the empty d levels of Pd, excitations within that shell can absorb light far below it.", "The onsets share the error of HSE06's gap. We have no test on such crystals, and in our tests on nine compounds of Pd, Pt or Ir without moments, none an oxide, fluoride or chloride, HSE06 missed the measured gap by 0.3 eV on average, either way.", "Coordinates of k are in the reciprocal axes of the conventional cell.", "The remaining notes are on the crystal's structure and ground state.", "In our tests on compounds of Rh, Ir, Pd, Pt or Au with oxygen or a halogen, the gap in r²SCAN was typically 30 to 50% narrower than HSE06's, which may itself be too wide."], "caution": "Some of these results are doubtful; see the notes after them.", "values": {"refractive_index_at_long_wavelengths": 1.7, "electronic_permittivity": 2.9, "refractive_index_at_589_nm": 1.74, "refractive_index_at_589_nm_by_polarisation": {"along a": 1.8, "along b": 1.68, "along c": 1.75}, "birefringence_at_long_wavelengths": 0.107, "birefringence_at_589_nm": 0.119, "abbe_number": 25, "onset_of_direct_absorption_at_1_per_μm_eV": 3.69, "onset_above_band_gap_eV": 0.48, "onset_of_direct_absorption_at_10_per_μm_eV": 5.06, "direct_absorption_at_589_nm_per_μm": 0, "efficiency_of_an_ideal_solar_cell_0.5_μm_thick_by_direct_absorption_percent": 0.9}, "structure": {"cell": {"a": 6.559, "b": 6.568, "c": 6.912}, "sites": [["Li", "4k", 0, 0, 0.2499], ["Hg", "2b", 0.5, 0, 0], ["Pd", "2c", 0.5, 0, 0.5], ["F", "4g", 0.1851, 0, 0], ["F", "4h", 0.2082, 0, 0.5], ["F", "8n", 0, 0.2975, 0.2998]], "relaxed_in": "r²SCAN", "starting_structure": "a calculated one from the Alexandria database"}, "ground_state": {"method": "r²SCAN", "program": "our DFT code", "energy_above_hull_meV_per_atom": 49, "magnetic_order": "none"}, "repeats": [{"of": "an absorption spectrum", "report": ["Optical spectrum by independent particles, in VASP with r²SCAN, on the structure that r²SCAN relaxed in our DFT code, without excitons, local fields, phonons or spin–orbit coupling. It takes from our DFT code what the highest bands add to ε₁. VASP's own direct gap at our DFT code's k-point is 1.90 eV, against 1.91 in our DFT code. VASP's spectrum is moved to the first run's gaps in HSE06, which weren't repeated here.", "It gives: Kane energy of the transition across the least direct gap, 0.00 eV; photon energy at which absorption reaches 1 per μm, 3.69 eV; height of the onset of absorption above the band gap, 0.48 eV; absorption coefficient at 589 nm, 0.00 per μm; spread of the onset of absorption between polarisations, 0.03 eV; refractive index at 589 nm, 1.75; birefringence at 589 nm, 0.119; electronic permittivity by independent particles, 2.94; Abbe number, 25.1; long-wave birefringence by independent particles, 0.107; limiting solar efficiency of a film 500 nm thick, 0.9%."]}], "notes_on_the_results": {"notes": ["Every transition is moved up by 1.44 eV, which makes the least direct gap 3.35 eV, as in HSE06. The band gap in HSE06 is 3.21 eV, and without phonons nothing is absorbed between the two.", "The transition across r²SCAN's least direct gap, at a point near k = (0.49, 0.14, 0), is forbidden or nearly so: its Kane energy 2|p|²/m is under 0.01 eV. No transition at that point up to 3.0 eV higher has a mean Kane energy of 1 eV.", "Direct absorption that is under 1 per μm, but can still matter in a thick piece, begins at the least direct gap of 3.35 eV.", "The polarisations' onsets lie close together: their spread, from where one reaches 1 per μm to where all do, is 0.04 eV.", "Up to 10 eV, the mean ε₂, smoothed by 0.1 eV, has peaks of 0.60 at 3.9 eV, 2.6 at 6.1 eV and 5.5 at 7.1 eV.", "Spin–orbit coupling, which is left out, narrows the least direct gap by 0.06 eV, and may move the onsets by as much."]}, "run_times": {"this_property": ["Our DFT code, HSE06 single point with band energies (12 atoms, 64 k-points, bands at 4 k-points): 25 s on 16 vCPUs (Intel Xeon).", "Our DFT code, r²SCAN single point with independent-particle optics (12 atoms, 108 k-points, 89 bands, k·p interpolation between the k-points): 27 s on 4 vCPUs (Intel Xeon).", "Our DFT code, r²SCAN single point with independent-particle optics (12 atoms, 108 k-points, 1 k-point for the optics, 23 empty bands): 9 s on 4 vCPUs (Intel Xeon).", "Together these used 9.1 vCPU-minutes."]}}